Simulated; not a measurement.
{"formula": "Zr2Pd2Ga3", "space_group": "C2/m", "property": "Bader charges", "method": {"name": "r²SCAN, with Bader's analysis of the density", "program": "our DFT code", "known_error": "In our tests on over 100 crystals, our DFT code's and VASP's mean charges of an element differed by 0.01 e in the median, and by about 0.3 e at most, in perchlorates, where our DFT code's match a calculation with all the electrons."}, "notes": ["Sites are numbered by element in the order of the structure's list, and are given only where an element's atoms differ by 0.05 e or more.", "A Bader charge is not an oxidation state: in a salt it's usually smaller, and in an alloy it also counts how the atoms share the space.", "Our own script averages the atoms' charges, and gives any maximum of the density on a bond between two like atoms of a non-metal or metalloid to those atoms.", "Electrons between the atoms, as in an electride, count as an atom's unless the density has a maximum there."], "values": {"mean_charges_e": {"Zr": 1.57, "Pd": -1.28, "Ga": -0.19}, "charges_of_unlike_sites_e": {"Ga1": -0.15, "Ga2": -0.21}, "mean_basin_volumes_Å3": {"Zr": 15.2, "Pd": 20.5, "Ga": 16.2}}, "structure": {"cell": {"a": 9.857, "b": 4.158, "c": 6.429, "beta": 114.46}, "sites": [["Zr", "4i", 0.3521, 0, 0.2221], ["Pd", "4i", 0.3543, 0, 0.7792], ["Ga", "2a", 0, 0, 0], ["Ga", "4i", 0.1064, 0, 0.4391]], "relaxed_in": "r²SCAN", "starting_structure": "a calculated one from the Alexandria database"}, "ground_state": {"method": "r²SCAN", "program": "our DFT code", "energy_above_hull_meV_per_atom": 59, "magnetic_order": "none"}, "run_times": {"this_property": ["Our DFT code, r²SCAN single point with Bader charges (7 atoms, 800 k-points): 14 s on 16 vCPUs (AMD EPYC)."]}}